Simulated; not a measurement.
{"formula": "YPd2F8", "space_group": "C2/m", "property": "magnetic ordering temperature, exchange couplings and magnons", "method": {"name": "r²SCAN linear response, with a classical Monte Carlo", "program": "The DFT code and UppASD 6.0.2"}, "notes": ["These values belong to the calculated collinear order, which may well not be the real one, and another order would have others.", "The spins are turned slightly, with all the electrons free to relax, and the energy is mapped on E = −Σ J e·e over pairs of unit vectors, so a positive J favours parallel spins.", "The Curie–Weiss temperature is much rougher than an ordering temperature, and can have the wrong sign where couplings compete.", "A coupling's neighbours are the number of such pairs that an atom of its first site has, on average.", "The remaining notes are on the crystal's structure and ground state.", "Without a U, r²SCAN can turn an insulating oxide or halide with moments into a metal.", "r²SCAN can give a metal moments that are too large, or that the real one lacks, and can choose the wrong order."], "caution": "Some of these results are doubtful; see the notes after them.", "structure": {"cell": {"a": 9.282, "b": 7.097, "c": 4.913, "beta": 99.37}, "sites": [["Y", "2a", 0, 0, 0], ["Pd", "4i", 0.3792, 0, 0.738], ["F", "4i", 0.1666, 0, 0.7388], ["F", "4i", 0.4099, 0, 0.2527], ["F", "8j", 0.1188, 0.2224, 0.2506]], "relaxed_in": "r²SCAN", "starting_structure": "a calculated one from the Alexandria database"}, "values": {"neel_temperature_K": null, "mean_field_temperature_K": 170, "curie_weiss_temperature_K": 91, "model_keeps_the_order": true, "magnon_bandwidth_meV": 375, "fastest_magnon_speed_km_per_s": 41, "mean_spins_with_what_they_induce_μB": {"Pd": 0.45}, "chief_couplings": [{"pair": "Pd–Pd", "distance_Å": 3.13, "neighbours": 1, "spins": "opposed", "J_meV": -1.1}, {"pair": "Pd–Pd", "distance_Å": 3.49, "neighbours": 1, "spins": "opposed", "J_meV": -5.8}, {"pair": "Pd–Pd", "distance_Å": 4.91, "neighbours": 2, "spins": "parallel", "J_meV": 20.5}, {"pair": "Pd–Pd", "distance_Å": 9.83, "neighbours": 2, "spins": "parallel", "J_meV": -1.6}, {"pair": "Pd–Pd", "distance_Å": 14.74, "neighbours": 2, "spins": "parallel", "J_meV": -2.4}, {"pair": "Pd–Pd", "distance_Å": 17.58, "neighbours": 1, "spins": "opposed", "J_meV": -0.7}, {"pair": "Pd–Pd", "distance_Å": 17.58, "neighbours": 4, "spins": "parallel", "J_meV": 0.0}]}, "ground_state": {"method": "r²SCAN", "program": "dft", "energy_above_hull_meV_per_atom": 111, "magnetic_order": "antiferromagnetic"}, "notes_on_the_results": {"notes": ["An oxide or a halide without a gap is often a false metal, whose couplings can be far from the real crystal's.", "In this calculation it is a metal.", "All of one atom's couplings add up to: Pd +43.9 meV. In such a sum each counts as positive where it favours this order. The model fades them out between 12 and 24 Å, and each sum is of the faded ones, though the chief couplings are given whole. In the model, parallel spins lie 10 meV per spin above this order, with the structure held.", "In the model this order is stable against every small turn, so no spiral, canting or other order lies lower.", "In a classical Monte Carlo (UppASD) it orders at 15 K, against 170 K in mean field. Its couplings of over a twentieth of the strongest join the spins only into chains. The Monte Carlo's figure then rests on what little holds the order together, and on the shape of the sample that was simulated, so it isn't given as a value. Whether and where the real crystal orders would also depend on quantum fluctuations and on the anisotropy, which is left out.", "The magnons are from linear spin-wave theory without anisotropy. The long waves' speed in the slowest direction couldn't be settled. The higher magnons would be broadened by the electrons' spin flips. The model holds these small moments at a fixed size, so its magnons may be far off.", "The response is on a k-mesh of 640 points, with a smearing of 0.1 eV.", "A metal's distant couplings converge slowly. In our test on 142 metals of up to 16 atoms, by the force theorem, a k-mesh 1.5 times as fine, with the couplings faded out by 36 Å, changed the mean-field temperature by a median 1%. It changed those stiffnesses and magnon speeds that we would give as values by a median 3%, and one in ten by over 14%, and it reversed the order's stability against small turns in 9 of the metals.", "The remaining notes are on the crystal's structure and ground state.", "The ground state's Fermi level lies about 0.5 eV below a gap of about 0.4 eV, with 1 hole between them for every 11 atoms."]}, "run_times": {"this_property": ["r²SCAN single point (11 atoms, 105 k-points, spin-polarised, light settings): 16 s on 4 vCPUs (AMD EPYC).", "r²SCAN single point with exchange couplings (11 atoms, 640 k-points, spin-polarised): 7.6 min on 8 vCPUs (Intel Xeon).", "UppASD, classical Heisenberg Monte Carlo temperature scan with the model's ground state and spin waves (2 spins and 724 couplings per cell, supercells of some thousands of spins): 5.5 min on 2 vCPUs (AMD EPYC).", "Together these used 73 vCPU-minutes."]}}